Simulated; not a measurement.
{"formula": "LaNiIrO6", "space_group": "P312", "property": "core-level shift in X-ray photoemission", "of": {"line": "Ir 4f", "reference": "iridium, in space group 225"}, "method": {"name": "r²SCAN without a U or spin–orbit coupling, with a core electron taken out of one atom in a supercell of 72 atoms, and the valence electrons relaxed (ΔSCF). Our own script subtracts the reference crystal's result", "program": "VASP 6.6.1, with our DFT code and pydefect 0.10.1 for a charged supercell's images", "known_error": "Our only tests on magnets were ten lines of Fe, Co, Ni, NiO, Co₃Sn₂S₂, CuBi₂O₄ and VN (to which r²SCAN gives moments), of which divalent Cu's lay 1.5 eV below the measured one, and the others from 0.7 below to 0.4 above, while in ionic oxides without moments most lines were about 1 eV too high."}, "notes": ["The hole leaves the supercell charged. The screening part includes a correction of +0.17 eV for its periodic images, with the electrons' permittivity of 8.7 to 15.4 that our DFT code gives in PBEsol+U.", "Counted from the valence band's top, as the known error's measurements of such crystals are too, a shift tells as much of that top as of the atom's charge. Counted from the Fermi level, as most spectra are, the line would lie higher by up to that top's real distance from the conduction band. The top is r²SCAN's, whose error differs between kinds of state, so a small shift between two crystals with unlike tops may be the functional's.", "A positive shift is a higher binding energy than the reference's. The initial-state part is from the level's depth in the ground state, and the screening part is positive where the hole is screened less well than in the reference. Satellites, vibrations and surfaces are left out.", "The level's depth is from the crystal's own cell, and the screening part from two runs of the supercell with the same settings, with the hole and without. There the hole's atom is a species of its own, and the others may have softer PAW files.", "The reference was calculated at its measured structure.", "The remaining notes are on the crystal's structure and ground state.", "With spin–orbit coupling a gap in r²SCAN+U is usually too narrow, so it needn't be nearer the real one than the gap without.", "The magnetic orders were compared without spin–orbit coupling, which is strong on Ir, and can change which is lowest.", "r²SCAN+U can choose the wrong magnetic order, or give one to a crystal that really has none."], "caution": "The crystal's structure or ground state is in some doubt; see the notes after the results.", "structure": {"cell": {"a": 5.102, "c": 5.193}, "sites": [["La", "1a", 0, 0, 0], ["Ni", "1d", "1/3", "2/3", 0.5], ["Ir", "1f", "2/3", "1/3", 0.5], ["O", "6l", 0.3718, 0.0044, 0.7056]], "relaxed_in": "r²SCAN+U (U = 2.4 eV on Ni)", "starting_structure": "a calculated one from the Alexandria database"}, "values": {"binding_energy_from_the_valence_band_top_eV": 62.54, "binding_energy_shift_eV": 1.74, "initial_state_part_eV": 1.61, "screening_part_eV": 0.13, "counted_from": "the valence band's top", "reference_counted_from": "the Fermi level"}, "ground_state": {"method": "r²SCAN+U", "program": "our DFT code", "energy_above_hull_meV_per_atom": 42, "magnetic_order": "antiferromagnetic", "kind_of_order_is_decided_in_this_method": false}, "notes_on_the_results": {"notes": ["The spins were started in the crystal's antiferromagnetic order, but without its U. The reference, iridium, is calculated with no moments allowed, so any shift includes what the moments themselves do. The calculated moment on Ir, if it is real, would split the line into a multiplet. That is left out, since the level is averaged over both spins, so a spectrum's tallest peak may lie elsewhere. The hole changes its atom's valence moment from 1.0 to 0.4 μB. A real line then has satellites, and this is the energy of its best screened part. With the hole, the moments of other atoms changed markedly, which they may have no time to do in photoemission, so the energy may be too low.", "The remaining notes are on the crystal's structure and ground state.", "The magnetic order is undecided, since the states that were compared may fill their orbitals differently.", "In its magnetic order, a distortion strains the crystal by up to 1.6% and shifts atoms by up to 0.06 Å, which is averaged out in the structure that is given.", "The crystal has moments on Ir, which has no U, and in our tests on such compounds the gap in r²SCAN+U was typically a third of HSE06's."]}, "run_times": {"this_property": ["Our DFT code, PBEsol+U DFPT permittivity and Born charges with their ground state (18 atoms, 150 k-points, further k-points of its own for the field's response, spin-polarised): 2.0 min on 16 vCPUs (AMD EPYC).", "pydefect, image-charge correction: 2 s on 4 vCPUs (AMD EPYC).", "Its runs, timed or not, include those on its reference."]}}